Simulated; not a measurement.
{"formula": "TiV2Si6", "space_group": "C222", "property": "optical response and colour of a metal", "method": {"name": "r²SCAN", "program": "dft", "known_error": "In our tests on 21 metals, its reflectance near 633 nm missed the measured one by 4 percentage points in the median, but by 19 to 28 in copper, TiN and AuAl₂, and in an earlier test by 38 in VN."}, "notes": ["The spectrum is that of independent particles, without local fields or spin–orbit coupling. The free electrons' damping isn't calculated, but taken as 0.1 eV. The transitions between bands are smeared by 0.1 eV, and their lifetimes, which would smooth peaks and dips, are left out.", "A reflectance is a flat surface's at normal incidence, and the colour is that of its mirror reflection in daylight. They and ε are means over polarisations. The film is free-standing and has that mean ε, and the sunlight is AM1.5G. The sphere is far smaller than the wavelength, and a value for a range is a mean over photon energy.", "The lowest plasmon is taken as the first energy at which ε₁ rises through zero with an ε₂ under 2, or under 5 if that zero is sharp. The strongest peak of energy loss can lie far higher. Over 8 eV ε₁ often grazes zero, so the plasmon can be many eV wide, and another zero could have counted. Its energy hasn't been tested against measurement."], "structure": {"cell": {"a": 4.602, "b": 7.939, "c": 6.386}, "sites": [["Ti", "2a", 0, 0, 0], ["V", "4k", 0.25, 0.25, 0.6677], ["Si", "4g", 0, 0.3405, 0], ["Si", "8l", 0.2438, 0.4163, 0.3371]], "relaxed_in": "r²SCAN", "starting_structure": "a calculated one, made by putting other elements into a structure from the Materials Project or the Crystallography Open Database and relaxing it with the learned potential PET-OMat"}, "values": {"unscreened_plasma_energy_of_free_electrons_eV": 3.39, "least_unscreened_plasma_energy_over_polarisations_eV": 3.16, "polarisation_of_plasmon_and_onset": "along c", "lowest_plasmon_eV": 20.41, "interband_onset_eV": null, "reflectance_percent": {"450 nm": 45, "550 nm": 49, "633 nm": 52, "650 nm": 52}, "permittivity_at_633_nm": {"ε1": 14, "ε2": 24}, "interband_ε2": {"0.5 eV": 46, "0.75 eV": 26, "1 eV": 21, "1.25 eV": 18, "1.5 eV": 16, "2 eV": 24, "3 eV": 15, "5 eV": 25}, "colour_CIELAB": {"L*": 76, "a*": 2, "b*": 5, "C*": 5}, "sunlight_absorbed_by_an_opaque_piece_percent": 50, "daylight_through_a_10_nm_film_percent": 21, "width_of_hyperbolic_range_eV": 0.0, "absorption_of_a_small_sphere_in_water_um2_per_um3": {"400 to 700 nm": 9.2, "700 to 1350 nm": 4.4}, "mean_interband_ε2_from_800_to_2500_nm": 23}, "ground_state": {"method": "r²SCAN", "program": "dft", "energy_above_hull_meV_per_atom": 13, "magnetic_order": "none"}, "notes_on_the_results": {"notes": ["The free electrons' plasma energy is 3.39 eV (3.2 along a, 3.3 along b and 3.7 along c). The plasmon is given for light polarised along c, where the crystal conducts best. That polarisation's ε₁ first rises through zero at 0.69 eV, but with an ε₂ of 31 that is too damped to count as a plasmon. The lowest zero that is sharp, or has little loss, is the plasmon at 20.41 eV.", "Up to 8 eV, the mean ε₂ of the transitions between bands has local peaks of 24 at 2.0 eV and 26 at 4.8 eV. For light polarised along c, the ε₂ of the transitions between bands is already over 1 at 0.3 eV, the lowest energy that is looked at, so no onset is given. A clear window, in which it stays under 1 just above the plasmon, is looked for only where the plasmon lies under 5 eV.", "At 633 nm, depending on the polarisation, it reflects 51% along a, 54% along b and 51% along c, a contrast of 4 points by the unrounded values.", "The absorption of a small sphere of it in water has no strong, clear peak between 0.5 and 5 eV, but rises to 21 μm² per μm³ by 5 eV. The sphere's plasmon needs ε₁ near −3.5 and a small ε₂.", "From 4.90 eV to 5.14 eV, ε₁ is negative for one polarisation and positive for another, and that is the widest of several such stretches. But to count as hyperbolic it has to be larger in size than ε₂ in both, and no such range is 0.05 eV wide. Within that stretch it comes nearest at 5.02 eV, where ε is 1.7 + 24i along a, −2.0 + 28i along b and −0.76 + 23i along c."]}, "run_times": {"this_property": ["r²SCAN single point with independent-particle optics (9 atoms, 480 k-points, 240-point k-mesh for the optics, 85 bands, k·p interpolation between the k-points): 71 s on 4 vCPUs (AMD EPYC)."]}}